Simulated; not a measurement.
{"material": "GaN with Be on 12.5% of the cation sites and Si on 12.5% of the cation sites, stress-free", "wanted": "its permittivity, stiffness and piezoelectric constants", "series": ["GaN with 6 X on cation sites and 6 Si on cation sites, in a cell of 48 formula units, stress-free: the element X changes", "GaN with 6 Be on cation sites and 6 X on cation sites, in a cell of 48 formula units, stress-free: the element X changes", "GaN with n Be on cation sites and n Si on cation sites, in a cell of 48 formula units, stress-free: the number n changes"], "method": "Plane-wave PAW DFT in our DFT code, at 0 K, in a neutral periodic cell of 48 formula units, Ga36Be6Si6N48, with a smooth cutoff centred at 570 eV (510 in HSE06). Structures were searched with the learned potential PET-MAD, and relaxed on the forces of r²SCAN+rVV10. The cations are in one fixed quasi-random arrangement. The cell's a and c are relaxed, and it keeps its hexagonal shape. Values in r²SCAN, PBEsol, LDA and HSE06 are each relaxed again in that functional, on its own lattice. Gaps are between the last filled and the first empty level on four k-points that include Γ, after a search for lower electronic states. Optical permittivities and Born charges are by perturbation theory, on k-points that our DFT code refines. The ions' harmonic response, the stiffness and the Berry phases are by finite differences on a shifted 2×2×2 k-mesh, and in HSE06 on those four points.", "definitions": "Permittivities are relative and at fixed strain, stiffnesses are at fixed field, and piezoelectric constants are the proper ones. All are those of one domain, with no part from moving walls, hopping defects or a change of phase. Axis 3 is c, from a cation to the anion that it bonds along c, and the tensors are averaged about it. d33f = e33/C33 and e31f = e31 − e33·C13/C33 are a clamped film's, kt² = e33²/(e33² + ε₀·ε33·C33), and the sound speed is the longitudinal one at open circuit. The effective polar frequency is that at which one vibration with all the Born charges' strength would give the ions' part of the permittivity. The shifts are means along axis 3, for a field or a strain along it, and linearity is tested only there. Coordinations are Hoppe's effective ones.", "known_errors": ["Mean errors of r²SCAN+rVV10 against measurements at room temperature, with marks that were set beforehand: undoped wurtzites' stiffness, 5% on 15 values (mark 10%); undoped wurtzites' piezoelectric constants, 17% on 6 values (mark 20%); undoped wurtzites' static permittivity, 8% on 5 values (mark 15%); d33 in wurtzite alloys other than AlScN, 57% on 4 values (mark 30%), which misses; their gain in d33, 37% on 6 changes with doping (mark 50%); wurtzites' optical permittivity, 12% on 11 values (mark 10%) and 37% on 5 changes with doping (mark 50%), which misses.", "For GaN alone, the sizes were off by these amounts: static permittivity +0 to +1% (2 values); stiffness −2 to +5% (5 values); optical permittivity +1% (1 value).", "Most alloys' measured values are films' or resonators', and laboratories differ by up to about half, so that error may not all be the method's. Strained films, GaN's piezoelectric constants and hosts other than AlN, GaN and ZnO weren't checked against measurements.", "Against denser k-meshes, in three alloys, the semilocal permittivities, stiffnesses and e33 moved by 0.2% at most, and the shears' e by under 2%.", "In 8 polar cells VASP, along our DFT code's patterns of shifts, differed on average by 12.6% in the ions' part of ε33, 1.2% in e33 and 0.3% in C33.", "In 12 nitride alloys, the standard deviation between two or three quasi-random arrangements was 0 to 8% in e33, 1 to 12% in d33f and 0 to 5% in ε33."], "phases": {"wurtzite": {"static_permittivity_33": {"r²SCAN+rVV10": 11.08, "r²SCAN": 11.22, "PBEsol": 11.66, "LDA": 11.18, "HSE06": 10.95}, "static_permittivity_11": {"r²SCAN+rVV10": 9.77, "r²SCAN": 9.85, "PBEsol": 10.29, "LDA": 9.93, "HSE06": 9.59}, "optical_permittivity_33": {"r²SCAN+rVV10": 5.34, "r²SCAN": 5.32, "PBEsol": 5.8, "LDA": 5.64, "HSE06": 5.08}, "optical_permittivity_11": {"r²SCAN+rVV10": 5.15, "r²SCAN": 5.14, "PBEsol": 5.58, "LDA": 5.43, "HSE06": 4.92}, "e33_C_per_m2": {"r²SCAN+rVV10": 0.54, "r²SCAN": 0.44, "PBEsol": 0.58, "LDA": 0.66, "HSE06": 0.48}, "e31_C_per_m2": {"r²SCAN+rVV10": -0.37, "r²SCAN": -0.33, "PBEsol": -0.38, "LDA": -0.42, "HSE06": -0.35}, "e15_C_per_m2": {"r²SCAN+rVV10": -0.25, "r²SCAN": -0.22, "PBEsol": -0.25, "LDA": -0.28, "HSE06": -0.23}, "d33_pm_per_V": {"r²SCAN+rVV10": 1.9, "r²SCAN": 1.6, "PBEsol": 2.1, "LDA": 2.2, "HSE06": 1.7}, "d31_pm_per_V": {"r²SCAN+rVV10": -1.1, "r²SCAN": -1.0, "PBEsol": -1.2, "LDA": -1.2, "HSE06": -1.0}, "d15_pm_per_V": {"r²SCAN+rVV10": -2.4, "r²SCAN": -2.1, "PBEsol": -2.6, "LDA": -2.7, "HSE06": -2.2}, "d33f_pm_per_V": {"r²SCAN+rVV10": 1.36, "r²SCAN": 1.12, "PBEsol": 1.52, "LDA": 1.62, "HSE06": 1.22}, "e31f_C_per_m2": {"r²SCAN+rVV10": -0.5, "r²SCAN": -0.44, "PBEsol": -0.52, "LDA": -0.58, "HSE06": -0.47}, "thickness_coupling_kt2_percent": {"r²SCAN+rVV10": 0.7, "r²SCAN": 0.5, "PBEsol": 0.8, "LDA": 1.1, "HSE06": 0.6}, "C33_GPa": {"r²SCAN+rVV10": 399, "r²SCAN": 392, "PBEsol": 380, "LDA": 407, "HSE06": 392}, "C11_GPa": {"r²SCAN+rVV10": 380, "r²SCAN": 376, "PBEsol": 359, "LDA": 381, "HSE06": 380}, "C12_GPa": {"r²SCAN+rVV10": 133, "r²SCAN": 128, "PBEsol": 126, "LDA": 135, "HSE06": 130}, "C13_GPa": {"r²SCAN+rVV10": 96, "r²SCAN": 94, "PBEsol": 92, "LDA": 99, "HSE06": 96}, "C44_GPa": {"r²SCAN+rVV10": 105, "r²SCAN": 105, "PBEsol": 98, "LDA": 103, "HSE06": 107}, "sound_speed_along_c_km_per_s": {"r²SCAN+rVV10": 8.49, "r²SCAN": 8.43, "PBEsol": 8.31, "LDA": 8.5, "HSE06": 8.42}, "gap_eV": {"r²SCAN+rVV10": 2.42, "r²SCAN": 2.42, "PBEsol": 1.93, "LDA": 2.14, "HSE06": 3.3}, "lattice_constants_A": {"r²SCAN+rVV10": [3.104, 5.058], "r²SCAN": [3.111, 5.068], "PBEsol": [3.109, 5.067], "LDA": [3.081, 5.024], "HSE06": [3.11, 5.059]}, "what_explains_them_in_r²SCAN+rVV10": {"c_over_a": 1.629, "mean_u": 0.3775, "least_and_most_buckling_of_a_column_A": [0.54, 0.78], "volume_per_cation_site_A3": 21.11, "density_g_per_cm3": 5.58, "by_element": {"Ga": {"coordination": 3.9, "bond_A": 1.933, "bader_charge_e": 1.66, "born_charge_11_33_e": [2.62, 2.76], "shift_against_N_pm_per_MV_per_cm": 0.25, "shift_against_N_pm_per_percent_of_strain": 0.82}, "Si": {"coordination": 3.9, "bond_A": 1.771, "bader_charge_e": 3.15, "born_charge_11_33_e": [3.15, 3.3], "shift_against_N_pm_per_MV_per_cm": 0.16, "shift_against_N_pm_per_percent_of_strain": 0.53}, "Be": {"coordination": 3.8, "bond_A": 1.793, "bader_charge_e": 1.73, "born_charge_11_33_e": [1.85, 1.91], "shift_against_N_pm_per_MV_per_cm": 0.32, "shift_against_N_pm_per_percent_of_strain": -0.62}, "N": {"coordination": 3.8, "bond_A": 1.884, "bader_charge_e": -1.86, "born_charge_11_33_e": [-2.59, -2.72]}}, "largest_shear_stress_that_the_held_shape_leaves_GPa": 0.2, "effective_polar_frequency_11_33_per_cm": [572, 538], "ions'_part_of_the_permittivity_33": {"linear": 5.74, "between fields of ±1 MV/cm": 5.74}, "with_the_ions_clamped": {"e33_C_per_m2": -0.81, "C33_GPa": 495}, "ions'_part_of_e33_C_per_m2": {"linear": 1.35, "between strains of ±0.5%": 1.35}}}}, "changes": {"from": "GaN, stress-free", "the wurtzite phase's static permittivity along c": {"r²SCAN+rVV10": 0.54, "r²SCAN": 0.59, "PBEsol": 0.47, "LDA": 0.48, "HSE06": 0.67, "methods_agree_on_the_sign": "yes"}, "the wurtzite phase's e33, in C/m²": {"r²SCAN+rVV10": -0.25, "r²SCAN": -0.29, "PBEsol": -0.17, "LDA": -0.15, "HSE06": -0.29, "methods_agree_on_the_sign": "yes"}, "the wurtzite phase's d33 with its plane clamped, in pm/V": {"r²SCAN+rVV10": -0.6, "r²SCAN": -0.7, "PBEsol": -0.44, "LDA": -0.36, "HSE06": -0.7, "methods_agree_on_the_sign": "yes"}, "the wurtzite phase's thickness coupling kt², in %": {"r²SCAN+rVV10": -0.9, "r²SCAN": -0.9, "PBEsol": -0.7, "LDA": -0.6, "HSE06": -1.0, "methods_agree_on_the_sign": "yes"}, "the wurtzite phase's C33, in GPa": {"r²SCAN+rVV10": -5, "r²SCAN": -7, "PBEsol": -2, "LDA": -2, "HSE06": -9, "methods_agree_on_the_sign": "yes"}}, "r²SCAN+rVV10_structure_of_the_wurtzite_phase": {"cell_A": [[9.313, 0.0, 0.0], [0.0, 10.754, 0.0], [0.0, 0.0, 10.116]], "fractional_positions": {"Ga": "0.0012 0.9941 0.9987; 0.1771 0.2436 0.9934; 0.0019 0.1672 0.2510; 0.1687 0.4146 0.2532; 0.0065 0.9977 0.5028; 0.1769 0.2410 0.5086; 0.0059 0.1653 0.7503; 0.1782 0.4157 0.7451; 0.0025 0.4996 0.9990; 0.9992 0.6675 0.2504; 0.1757 0.9214 0.2519; 0.0033 0.5019 0.5029; 0.1716 0.7551 0.5050; 0.0075 0.6702 0.7508; 0.1818 0.9195 0.7497; 0.3345 0.1602 0.2481; 0.4967 0.4149 0.2494; 0.4905 0.2444 0.5122; 0.3362 0.5018 0.9890; 0.4957 0.7597 0.9915; 0.4979 0.9222 0.2493; 0.4940 0.7567 0.5044; 0.4903 0.9241 0.7551; 0.8301 0.2469 0.9985; 0.6619 0.1664 0.2449; 0.6577 0.0016 0.5015; 0.8314 0.2466 0.5019; 0.6540 0.1700 0.7538; 0.8288 0.4164 0.7491; 0.6618 0.4951 0.9946; 0.8263 0.7557 0.9984; 0.8267 0.9204 0.2500; 0.6602 0.4979 0.5040; 0.8327 0.7528 0.5031; 0.6545 0.6626 0.7484; 0.8278 0.9193 0.7558", "Si": "0.1762 0.7524 0.9946; 0.4950 0.2441 0.9906; 0.3369 0.6612 0.2485; 0.3349 0.5004 0.5051; 0.8337 0.4180 0.2532; 0.6652 0.6639 0.2544", "Be": "0.3479 0.0019 0.9999; 0.3348 0.0029 0.5055; 0.3385 0.1658 0.7484; 0.4971 0.4110 0.7414; 0.3341 0.6683 0.7412; 0.6572 0.0000 0.0017", "N": "0.0002 0.9968 0.1905; 0.1687 0.2513 0.1869; 0.0022 0.1687 0.4402; 0.1809 0.4216 0.4453; 0.0019 0.9951 0.6931; 0.1789 0.2453 0.6963; 0.0009 0.1644 0.9422; 0.1683 0.4165 0.9377; 0.9888 0.4942 0.1957; 0.1837 0.7401 0.1795; 0.0027 0.6696 0.4378; 0.1800 0.9198 0.4404; 0.0005 0.4998 0.6909; 0.1804 0.7454 0.6916; 0.0130 0.6760 0.9509; 0.1768 0.9065 0.9471; 0.3353 0.9981 0.1718; 0.4974 0.2545 0.1704; 0.3355 0.1551 0.4359; 0.4848 0.4209 0.4392; 0.3348 0.0148 0.6802; 0.4874 0.2582 0.6976; 0.3473 0.1609 0.9369; 0.4979 0.4030 0.9351; 0.3332 0.5105 0.1871; 0.5007 0.7313 0.1979; 0.3324 0.6525 0.4245; 0.4876 0.9203 0.4385; 0.3424 0.5082 0.6761; 0.4867 0.7481 0.6917; 0.3241 0.6718 0.9319; 0.5012 0.9276 0.9472; 0.6647 0.0012 0.1778; 0.8313 0.2660 0.1939; 0.6613 0.1714 0.4348; 0.8330 0.4186 0.4267; 0.6635 0.0025 0.6893; 0.8321 0.2481 0.6908; 0.6542 0.1666 0.9484; 0.8341 0.4179 0.9401; 0.6779 0.5046 0.1997; 0.8170 0.7423 0.1942; 0.6638 0.6661 0.4273; 0.8312 0.9191 0.4395; 0.6543 0.4922 0.6906; 0.8301 0.7467 0.6927; 0.6615 0.6636 0.9408; 0.8200 0.9236 0.9460"}}, "run_times": ["one phase's search with PET-MAD, and its r²SCAN+rVV10 relaxations in our DFT code, 2 runs (96 atoms): 118 to 583 s each on 8 vCPUs (AMD EPYC, Intel Xeon).", "r²SCAN+rVV10 relaxations and responses to fields and strains, for 1 phase, in our DFT code (96 atoms): 2,536 s on 16 vCPUs (AMD EPYC).", "the phases relaxed again in r²SCAN, in our DFT code, with steps from PET-MAD (96 atoms): 41 s on 8 vCPUs (AMD EPYC).", "r²SCAN relaxations and responses to fields and strains, for 1 phase, in our DFT code (96 atoms): 6,341 s on 16 vCPUs (Intel Xeon).", "the phases relaxed again in PBEsol, in our DFT code, with steps from PET-MAD (96 atoms): 34 s on 8 vCPUs (AMD EPYC).", "PBEsol relaxations and responses to fields and strains, for 1 phase, in our DFT code (96 atoms): 1,170 s on 16 vCPUs (AMD EPYC).", "the phases relaxed again in LDA, in our DFT code, with steps from PET-MAD (96 atoms): 132 s on 8 vCPUs (Intel Xeon).", "LDA relaxations and responses to fields and strains, for 1 phase, in our DFT code (96 atoms): 1,672 s on 16 vCPUs (AMD EPYC).", "HSE06 relaxations and responses to fields and strains, for 1 phase, in our DFT code (96 atoms): 11,159 s on 16 vCPUs (AMD EPYC)."]}